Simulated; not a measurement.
{"material": "amorphous Hf₇₃Al₂₇ oxynitride with 17% N", "nominal_atomic_percent": {"Al": 9.93, "Hf": 26.85, "N": 10.75, "O": 52.47}, "how_its_cells_were_made": "The learned potential PET-MAD-S 1.6 cooled 6 melts of about 100 atoms (starting temperature 4200 to 4500 K) at 92 to 99 K/ps, with its pressure corrected to DFT's, to 45% of their starting temperature, and then to 300 K in a few ps. VASP, in r²SCAN+rVV10 without spin, then relaxed each glass's atoms and volume at 0 K. Springs kept the hot anions from pairing. So fast a quench leaves more disorder than a real glass has, and the composition may really crystallise or unmix.", "cell": "Number 3 of 6. One cell's values scatter about the glass's.", "atoms_in_the_cell": {"Al": 11, "Hf": 27, "N": 11, "O": 54}, "structure": {"method": "A learned potential's quench, last relaxed in r²SCAN+rVV10 by our DFT code.", "cubic_cell_side_angstrom": 10.651, "positions_angstrom": {"Al": [[9.68, 0.78, 6.98], [6.75, 8.54, 0.01], [4.32, 6.09, 4.42], [7.3, 0.93, 0.74], [8.29, 2.89, 4.66], [2.83, 0.58, 3.46], [6.56, 8.39, 5.53], [1.53, 6.27, 0.7], [6.77, 1.91, 8.71], [9.32, 7.98, 7.22], [2.74, 4.85, 6.62]], "Hf": [[9.61, 2.4, 9.53], [5.58, 0.74, 5.43], [6.49, 4.42, 10.32], [4.33, 1.33, 0.5], [1.37, 5.8, 4.12], [9.48, 4.48, 2.28], [1.83, 3.09, 1.4], [0.4, 2.48, 4.86], [7.78, 9.53, 2.93], [4.26, 6.04, 1.3], [10.17, 0.85, 2.04], [4.87, 10.04, 8.47], [10.14, 9.62, 9.87], [1.9, 1.35, 7.91], [3.33, 4.17, 9.29], [5.35, 3.12, 3.14], [10.64, 4.79, 7.39], [1.86, 7.58, 8.48], [6.97, 6.31, 2.46], [9.05, 6.45, 9.97], [3.51, 8.53, 6.09], [5.72, 3.71, 6.51], [8.34, 5.83, 5.23], [10.46, 7.98, 2.51], [0.66, 9.67, 5.25], [5.66, 6.73, 7.97], [2.32, 9.23, 0.66]], "N": [[0.31, 9.69, 1.16], [2.52, 4.79, 0.49], [6.54, 2.45, 4.91], [1.21, 1.44, 3.19], [0.9, 0.95, 6.16], [7.74, 4.64, 3.56], [5.6, 4.63, 1.67], [3.86, 7.97, 7.98], [1.3, 4.29, 5.56], [10.3, 7.61, 8.76], [1.8, 5.48, 8.15]], "O": [[9.89, 6.52, 6.36], [9.94, 6.05, 3.51], [6.72, 9.83, 1.21], [5.16, 7.26, 5.64], [10.45, 6.27, 0.86], [8.45, 7.82, 2.01], [6.05, 8.53, 9.06], [3.28, 0.0, 7.36], [8.21, 0.77, 2.4], [3.03, 3.01, 7.51], [1.75, 7.54, 1.96], [6.81, 5.33, 6.41], [5.95, 1.71, 1.7], [2.41, 2.13, 10.22], [0.32, 2.89, 8.03], [8.39, 1.5, 8.07], [4.77, 5.59, 9.77], [3.11, 5.62, 3.09], [3.61, 2.58, 2.07], [6.56, 3.63, 8.34], [6.12, 0.65, 9.82], [9.53, 2.73, 3.33], [9.52, 4.58, 9.14], [9.27, 4.02, 5.76], [7.5, 7.5, 4.25], [8.11, 5.21, 0.88], [1.5, 9.41, 9.48], [2.87, 6.46, 5.5], [0.87, 4.34, 2.7], [5.41, 9.55, 6.46], [4.85, 3.01, 10.08], [3.28, 10.58, 1.88], [6.65, 9.92, 4.49], [4.18, 1.42, 4.26], [4.38, 5.07, 7.36], [7.65, 2.62, 10.39], [8.44, 8.46, 10.2], [2.65, 9.83, 4.59], [5.16, 6.92, 3.09], [0.74, 7.85, 4.29], [7.56, 7.79, 6.88], [9.2, 1.52, 5.43], [4.69, 4.38, 4.76], [5.65, 1.42, 7.34], [3.81, 10.23, 10.16], [9.64, 9.63, 6.61], [9.04, 0.58, 0.05], [7.21, 6.08, 9.21], [10.62, 0.62, 8.69], [5.98, 7.2, 0.81], [1.52, 8.56, 6.69], [9.79, 9.73, 3.54], [2.65, 7.34, 10.42], [10.46, 2.67, 0.82]]}}, "density": {"method": "The volume that VASP's r²SCAN+rVV10 gave after the learned potential's quench.", "known_error": "It was 4% from the measured density (root mean square) in 45 oxide glasses and dense films.", "g_per_cm3": 8.43}, "thermal_conductivity": {"method": "Calculated by the harmonic theory of Allen and Feldman, in r²SCAN+rVV10 without spin, by our plane-wave PAW DFT code. That relaxed the cell's atoms again at its volume, to 0.003 eV/Å, and found its force constants by perturbation theory, at 500 eV and Γ. They were interpolated to 4×4×4 wavevectors, with the long-ranged forces of the Born charges. A mode's diffusivity sums its couplings to the others by the heat flux, and we gave that sum's delta function a Gaussian's standard deviation of 1.2 meV, which is four spacings of the lower half of the modes. The modes have Bose–Einstein statistics, and the structure is frozen at every temperature. Anharmonicity, the long free paths of sound waves, any electrons' heat and a film's interfaces are left out.", "known_error": "It usually reads low, and it failed its check on films. For about 55 bulk oxide glasses at room temperature, it gave a median 0.8 of the measured value, and 0.65 to 1.1 for eight in ten. About a quarter of those were measured as diffusivities, which we multiplied by our own heat capacities. For 19 oxide and nitride films the median was 0.8 too, but that range was 0.5 to 1.6, and it predicted the changes between one laboratory's films no better than assuming none. In–Zn and In–Ga–Zn oxides read 0.45 to 0.75, and no oxide of Hf or Zr could be checked. Other temperatures are nearly unchecked, and the cold values can be much lower still, as Si₃N₄'s was at 100 K.", "at_300_k_w_per_m_k": 0.835, "along_x_y_and_z_at_300_k_w_per_m_k": [0.839, 0.807, 0.86], "by_temperature_w_per_m_k": {"100 K": 0.372, "150 K": 0.533, "200 K": 0.663, "250 K": 0.762, "300 K": 0.835, "400 K": 0.929, "500 K": 0.983, "600 K": 1.02}}, "dielectric_response": {"method": "Perturbation theory in r²SCAN+rVV10 by our DFT code, on a shifted 2×2×2 mesh, with the ions' part from the harmonic modes at Γ. One soft mode can dominate that part in a cell.", "known_error": "These weren't themselves checked against measurements. In 356 oxide cells both constants were a median 2% above those of a method in VASP, whose static constant erred by about 25% against measured oxides. That one was 1.6 to 1.8 times too high for five of nine films with much La or Zr, and only 0.4 to 0.6 of the four highest measured constants, those of Nb₂O₅, SrTa₂O₆, LaLuO₃ and a bismuth borate.", "electronic_dielectric_constant": 4.53, "static_dielectric_constant": 19.3, "mean_born_charges_e": {"Al": 2.97, "Hf": 4.82, "N": -2.99, "O": -2.4}}, "run_times": ["r²SCAN+rVV10 relaxation, perturbation theory with a field and Allen–Feldman sums in our DFT code (103 atoms): 867 s on 16 vCPUs (AMD EPYC)."]}